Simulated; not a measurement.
{"step": "Ru(EtCp)(dmpd)* → Ru(EtCp)* + dmpd*", "covered_by": "(EtCp)*, 2 in the cell, or 1.2 a nm²", "abbreviations": {"dmpd": "2,4-dimethylpentadienyl, C7H11", "EtCp": "ethylcyclopentadienyl, C7H9"}, "face": "Ru(10-15)", "about": "Part of a network of reactions for the thermal atomic layer deposition of Ru on itself. The slab was cut from the crystal at rev-vdW-DF2's lattice (a = 2.711, c = 4.276 Å), and is 7.2 Å thick, with its lowest 50% of atoms held. It has narrow (0001) terraces, between steps of both close-packed sorts. In rev-vdW-DF2's tests of this slab with Cl, CO and an adatom, a finer k-mesh than the energies' moved an energy of adsorption by up to 0.01 eV (0.6%), a wider cell (where the site was the same) by 0.01 eV (0.6%), and more held layers by 0.13 eV (7.0%), where the percentages are of those energies' mean size.", "method": "Plane-wave PAW DFT in our DFT code. rev-vdW-DF2 made the structures and vibrations, from starts that learned potentials proposed, and r²SCAN+rVV10, optB88-vdW and RPBE are single points on those structures. optB88-vdW is close kin to rev-vdW-DF2, so their agreement shows little. RPBE has no dispersion, so it binds large fragments too weakly, to the slab and to each other. A star marks what is adsorbed. Energies are electronic, with no zero-point energy unless they say so. PET-MAD ran with D3 dispersion. The slab is Ru100, with its lowest 50 atoms held, in a cell of 1.69 nm² by 25 Å, with a dipole correction. Its k-mesh is 2×2 shifted for structures and 2×2 shifted for energies, which are extrapolated from a Gaussian smearing of 0.2 eV. Each energy had a search for lower electronic states. rev-vdW-DF2's also tested for a magnet, and the other methods have spin only where it found one. In a bond or a structure the slab's atoms are marked (s) and the layer's (l), and z is from the slab's highest atom under the layer alone. Atoms count as bonded within 1.22 times the sum of their covalent radii plus 0.1 Å, and hollows of different stacking aren't told apart. Wavenumbers are with the slab held still, so by the reduced mass the stretch of a bond to one of its atoms is too low, by up to about half where that atom is much the lighter. The layer is held still too, so the stretch of a heavy atom's bond to one of its light atoms can be several times too low. The layer's copies are spectators, and whatever the equation names is added to them. Every structure has that same count, which stay whole on the slab but are arranged anew, and its energy is taken against the layer alone, as its own search arranged it, which needn't be the lowest way. What is added can squeeze the spectators into the rest of a small cell, which can cost more than on a wide face at this coverage. Only a metal atom that is added, bare or in a complex, may bond to spectators, and not if one of its ligands is their like. Any other bond to one counts as another species, and so as another step. Whether such a layer would form, or last at a process's temperature, isn't tested here. Each reactant and product is at its lowest found, in a cell of its own with the whole layer. But Ru(EtCp)(dmpd)* was sought by landing the free molecule, so a lower form may lie behind a barrier. A path may pass through such a form, and the values still count from the given one.", "the_layer_alone_in_rev-vdW-DF2": {"copies_by_their_bonds": {"C to 1 Ru (×4); C to 2 Ru": 1, "C to 1 Ru (×4)": 1}}, "search": "The learned potential PET-MAD began 32 scans, tried tops in 112 further arrangements of the spectators, and refined the lowest. A further search put DFT's top on the clean face among the spectators. Another search began from a low pose of Ru(EtCp)(dmpd)* that DFT had relaxed. DFT tried only the lowest few paths, and a lower one may exist. Moves between sites, of the spectators too, are taken to be faster than the step.", "known_errors": ["Against 15 barriers of small molecules on Ru, Rh, Ir and NiAl, derived from measurements (three are those of functionals that match molecular beams, one of them RPBE), the mean absolute error was 0.41 eV (46% of the mean size) in rev-vdW-DF2, 0.50 (55%) in r²SCAN+rVV10, 0.35 (39%) in optB88-vdW and 0.16 (18%) in RPBE. On average rev-vdW-DF2 put the 7 from the gas 0.56 eV (77%) too low, the 5 splittings on the surface 0.29 eV (31%) too low and the 3 recombinations 0.28 eV (22%) too high. In rev-vdW-DF2, 29 differences between them of over 0.2 eV (0.87 on average) were 58% off, and 86% had the right sign. So rev-vdW-DF2 missed our pass mark (0.2 eV and 25%, with differences under 50% off and 85% right in sign). RPBE met it. Trends between faces are barely tested. No measured case had a halogen, a precursor or a large ligand, or was on Mo or a silicide.", "In all 26 whole reactions that were checked against tabulated enthalpies (of metal halides, carbonyls and RuO₄), all four methods put the way from the gaseous precursor to the film too far uphill, by a mean 1.6 to 1.9 eV a molecule (47% to 57% of the mean size). Their spread doesn't show this error, and how it's shared among the steps is unknown.", "That check is of clean faces. Among spectators only two values were checked, water's binding among O on Ru and CO's barrier to burning among O on Rh (with 0.44 of a layer, against the measured 0.5), and the mean absolute error was 0.18 eV (20% of the mean size) in rev-vdW-DF2, 0.33 (37%) in r²SCAN+rVV10, 0.18 (21%) in optB88-vdW and 0.27 (30%) in RPBE. These are too few for a pass.", "A lower arrangement may exist. A fragment that is no step's reactant has seldom had such a start.", "Of 161 random states and tops on covered faces, a search twice as long from another seed found one lower by over 0.1 eV for 29 (18%), by 1.12 eV at most, and only a higher one for 25. It found one for 1 of the 2 that had none.", "In 14 random cases with no spin in the narrower cells, VASP's r²SCAN+rVV10 gave the saddles' heights over their two ends within 0.008 eV of this program's on average (1.0% of their mean size), and 0.04 eV at worst."], "outcome": "The top is a saddle that was converged on DFT's forces, with a negative curvature along its mode. DFT relaxations from its two sides gave the structures before and after it. Those could stop at 0.05 eV/Å, so either may be a shelf and no true minimum.", "top_above_the_reactants_eV": {"covered": {"rev-vdW-DF2": 0.08, "r²SCAN+rVV10": 0.1, "optB88-vdW": 0.03, "RPBE": 0.09, "range": "0.07 eV, of values near zero (0.07 eV without RPBE)"}, "clean": {"r²SCAN+rVV10": 0.23, "optB88-vdW": 0.13, "RPBE": 0.14}}, "top_above_the_free_molecule_eV": {"covered": {"rev-vdW-DF2": -3.69, "r²SCAN+rVV10": -4.16, "optB88-vdW": -3.84, "RPBE": -0.61, "range": "3.55 eV, 115% of their mean size (0.47 eV without RPBE)", "signs": "agree"}, "clean": {"rev-vdW-DF2": -3.93, "r²SCAN+rVV10": -4.47, "optB88-vdW": -4.04, "RPBE": -1.4}}, "rise_of_the_top_from_the_clean_face_eV": {"rev-vdW-DF2": 0.25, "r²SCAN+rVV10": 0.31, "optB88-vdW": 0.21, "RPBE": 0.78, "range": "0.57 eV, 147% of their mean size (0.10 eV without RPBE)", "signs": "agree"}, "entrance": "PET-MAD pressed the molecule through the layer onto the slab and lifted it off in several ways, and DFT relaxed only the highest point of the lowest one or two, with the height of its centre held and springs that keep its bonds from stretching far, which can raise it. A point whose layer then moved by over 0.8 Å is passed over, so the easiest way in may be lower. It lay 5.5 Å from the slab, and at -0.18 eV against the free molecule in rev-vdW-DF2. So no clear barrier over the gas was seen, but the potential may hide one further in. The layer moved by up to 0.7 Å in that relaxation, so a point further in may lie higher.", "rates": {"about": "By transition-state theory, at kT/h over the highest in free energy of the top and the two sides, with no tunnelling, diffusion or count of equivalent paths. Where two fragments meet, a constant is per site, and is to be multiplied by both coverages. The adsorbate's atoms vibrate harmonically on a rigid slab, with imaginary modes and those under 50 cm⁻¹ raised to that, which understates the entropy of what is loosely bound. They leave out the layer's own vibrations and the entropy of its arrangements. The products apart have no energy here, so no rise to them is counted.", "°C": [200, 300, 400], "forward": {"rev-vdW-DF2_zero_point_change_to_the_top_eV": 0.01, "rev-vdW-DF2_prefactor_over_the_top_at_300_°C_per_s": "3.2e+12", "log10_rate_constant_per_s": {"rev-vdW-DF2": [11.5, 11.7, 11.8], "r²SCAN+rVV10": [11.3, 11.5, 11.7], "optB88-vdW": [12.1, 12.2, 12.2], "RPBE": [11.4, 11.6, 11.8], "range": [0.8, 0.7, 0.5], "range_without_RPBE": [0.8, 0.7, 0.5]}}, "from_the_gas": {"about": "Of an ideal gas that is trapped at every collision, and then either leaves or takes this step, on 15 sites a nm². It assumes a free way to where the path begins, which may be a ready hole in the layer, so the real chance may be orders of magnitude lower.", "collisions_per_site_and_s_at_10_Pa": [4700.0, 4300.0, 4000.0], "log10_chance_per_collision_if_the_way_in_is_free": {"rev-vdW-DF2": [0.0, 0.0, 0.0], "r²SCAN+rVV10": [0.0, 0.0, 0.0], "optB88-vdW": [0.0, 0.0, 0.0], "RPBE": [0.0, -0.3, -0.7], "range": [0.0, 0.3, 0.7], "range_without_RPBE": [0.0, 0.0, 0.0]}}}, "in_rev-vdW-DF2": {"apart": {"Ru(EtCp)(dmpd)*": "Ru to 3 Ru; C to 1 Ru (×5)"}, "along_the_path": {"before": {"eV_against_the_top_on_the_structures_mesh": -0.08, "parting_Ru1–C13_Å": 2.44, "bonded": "Ru to 3 Ru; C to 1 Ru (×5)"}, "top": {"eV_against_the_top_on_the_structures_mesh": 0.0, "parting_Ru1–C13_Å": 2.79, "bonded": "Ru to 3 Ru; C to 1 Ru (×5)"}, "after": {"eV_against_the_top_on_the_structures_mesh": -0.18, "parting_Ru1–C13_Å": 3.5, "bonded": "Ru to 4 Ru; C to 1 Ru (×5)"}}, "at_the_top": {"bonds_to_the_slab_Å": {"Ru1–Ru(s)": [2.51, 2.51, 2.58], "C2–Ru(s)": [2.17], "C5–Ru(s)": [2.43], "C10–Ru(s)": [2.18], "C12–Ru(s)": [2.21], "C13–Ru(s)": [2.18]}, "own_bonds_Å": {"C2–C5": 1.43, "C5–C6": 1.52, "C5–C10": 1.46, "C10–C12": 1.44, "C12–C13": 1.49, "C12–C16": 1.51, "C20–C24": 1.54, "Ru1–C27": 2.27, "C24–C27": 1.5, "Ru1–C28": 2.26, "C27–C28": 1.44, "Ru1–C30": 2.25, "C28–C30": 1.43, "Ru1–C32": 2.25, "C30–C32": 1.43, "Ru1–C34": 2.25, "C27–C34": 1.43, "C32–C34": 1.43}, "bader_charge_e": -0.44, "bader_charges_e": {"Ru1": 0.3, "C2": -0.16, "C5": -0.06, "C6": 0.02, "C10": -0.13, "C12": -0.08, "C13": -0.18, "C16": 0.03, "C20": 0.03, "C24": 0.07, "C27": -0.09, "C28": -0.11, "C30": -0.1, "C32": -0.1, "C34": -0.11}, "work_function_eV": {"the_layer_alone": 3.96, "with_it": 3.58}, "wavenumbers_cm-1": "64i 46 61 70 72 81 91 105 117 128 147 148 166 184 209 218 226 253 286 302 306 314 353 358 371 407 417 431 463 537 547 565 582 599 637 656 767 772 776 782 806 826 830 837 855 872 881 939 956 964 974 994 1003 1007 1011 1023 1026 1031 1044 1066 1142 1195 1213 1216 1245 1296 1308 1328 1338 1342 1348 1349 1361 1371 1379 1394 1402 1417 1427 1436 1437 1443 1446 1448 1461 2883 2891 2925 2930 2943 2946 2959 2984 3000 3005 3008 3009 3012 3014 3030 3077 3107 3115 3130 3141", "to_the_nearest_spectators_Å": ["H3–H(l) 2.06", "H14–H(l) 2.06"], "structure_Å": "Ru1 0.00 0.00 1.51; C2 1.79 -6.83 2.04; H3 0.73 -7.08 2.14; H4 2.46 -7.55 2.50; C5 2.21 -5.47 2.07; C6 3.64 -5.20 2.51; H7 4.08 -4.34 1.99; H8 3.64 -4.98 3.60; H9 4.28 -6.07 2.33; C10 1.39 -4.27 2.00; H11 1.95 -3.35 2.23; C12 -0.03 -4.09 1.86; C13 -0.54 -2.69 1.99; H14 -1.61 -2.66 2.22; H15 0.02 -2.13 2.75; C16 -1.06 -5.17 2.10; H17 -2.03 -4.84 1.70; H18 -1.17 -5.34 3.19; H19 -0.83 -6.12 1.61; C20 2.95 -0.10 5.17; H21 3.51 0.79 4.84; H22 2.28 0.21 5.99; H23 3.67 -0.83 5.56; C24 2.14 -0.70 4.01; H25 2.82 -1.04 3.21; H26 1.60 -1.60 4.36; C27 1.15 0.28 3.45; C28 -0.26 0.32 3.74; H29 -0.79 -0.40 4.35; C30 -0.84 1.42 3.04; H31 -1.89 1.72 3.07; C32 0.21 2.09 2.33; H33 0.11 2.99 1.73; C34 1.43 1.38 2.57; H35 2.39 1.65 2.14; Ru(s) 0.88 0.36 -0.88; Ru(s) -1.81 0.56 -0.13; Ru(s) -0.35 -1.94 -0.05; Ru(s) 2.26 -6.62 -0.07; Ru(s) 0.93 -4.23 -0.13; H(l) -0.93 -8.18 1.62; H(l) -3.56 -2.55 1.55"}}, "run_times": ["a search for a fragment's layers with the learned potential PET-MAD (260 atoms): 8,901 s on 16 vCPUs (AMD EPYC).", "anneals by molecular dynamics, and relaxations with a learned potential, and not DFT (132 atoms): 104 s on one shared H100.", "relaxations with a learned potential, and not DFT (132 atoms): 2 s on one shared H100.", "rev-vdW-DF2 relaxation of a slab in our DFT code, 4 runs (132 atoms): 481 to 1,185 s each on 16 vCPUs (AMD EPYC).", "rev-vdW-DF2 single point on a slab in our DFT code, with a search for lower electronic states, 4 runs (132 to 167 atoms): 143 to 2,542 s each on 16 vCPUs (AMD EPYC, Intel Xeon).", "a search for a fragment's poses with the learned potential PET-MAD (135 atoms): 2,777 s on 16 vCPUs (AMD EPYC).", "a search for a step's saddles with the learned potential PET-MAD, 4 runs (135 to 167 atoms): 1,485 to 5,885 s each on 16 vCPUs (AMD EPYC, Intel Xeon).", "a search for a fragment's poses among spectators with the learned potential PET-MAD (167 atoms): 4,407 s on 16 vCPUs (Intel Xeon).", "rev-vdW-DF2 search for a saddle and its ends in our DFT code, with the learned potential PET-MAD choosing the steps, 2 runs (167 atoms): 1,754 to 3,117 s each on 16 vCPUs (Intel Xeon).", "r²SCAN+rVV10 single point on a slab in our DFT code, with a search for lower electronic states, 2 runs (132 to 167 atoms): 426 to 603 s each on 16 vCPUs (AMD EPYC, Intel Xeon).", "optB88-vdW single point on a slab in our DFT code, with a search for lower electronic states, 2 runs (132 to 167 atoms): 103 to 181 s each on 16 vCPUs (AMD EPYC, Intel Xeon).", "RPBE single point on a slab in our DFT code, with a search for lower electronic states, 2 runs (132 to 167 atoms): 110 to 219 s each on 16 vCPUs (Intel Xeon).", "rev-vdW-DF2 force constants of an adsorbate by finite differences in our DFT code, 6 runs (167 atoms): 1,214 to 4,404 s each on 16 vCPUs (AMD EPYC, Intel Xeon)."]}